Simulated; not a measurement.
{"formula": "CuCl", "space_group": "F-43m", "property": "the electronic and static permittivities, Born charges and optical vibrations at Γ", "method": {"name": "the dielectric response, starting from the crystal as relaxed in r²SCAN+rVV10", "program": "our DFT code", "run_in": "r²SCAN+rVV10", "as_run": ["Our DFT code calculated the response to a field by perturbation theory in r²SCAN, and the vibrations at Γ from displacements in r²SCAN+rVV10, for the relaxed crystal."], "by_quantity": ["birefringence: r²SCAN, of the electrons alone, at long wavelengths; in size", "electronic permittivity: r²SCAN", "refractive index: r²SCAN, of the electrons alone, at long wavelengths"], "in_general": "Perturbation theory gives the electronic permittivity and, except in most magnets, the Born charges. Where it can't take the ground state's functional, another stands in. Harmonic vibrations give the ions' part. Against measurements, r²SCAN's electronic permittivity was typically 5% off (HSE06's 2%), at worst 31% high or 66% low, and the top frequency 3%. Across 120 crystals, r²SCAN's static permittivity was typically 4% off below 20, and 21% above. Our DFT code gives the electrons' response and force constants. A repeat uses VASP. Our own scripts take slopes where runs give only forces or Berry phases, impose symmetry and sum rules, find the modes, and apply Gonze and Lee's formulas.", "caveats": ["In our tests r²SCAN's ε∞ was 7% above measurement in GaAs, but 29% in Cu₂O, whose band edge has d states."]}, "notes": ["Our DFT code calculated the response to a field by perturbation theory in r²SCAN, and the vibrations at Γ from displacements in r²SCAN+rVV10, for the relaxed crystal."], "caution": "Some of these results are doubtful; see the notes after them.", "structure": {"cell": {"a": 5.324}, "sites": [["Cu", "4a", 0, 0, 0], ["Cl", "4c", 0.25, 0.25, 0.25]], "relaxed_in": "r²SCAN+rVV10", "starting_structure": "a measured one from the Crystallography Open Database"}, "values": {"electronic_permittivity": "4.53 (in r²SCAN)", "static_permittivity": 6.6, "refractive_index": "2.127 (in r²SCAN)", "birefringence": "0 (in r²SCAN)", "lowest_optical_vibration_at_Γ_in_cm⁻¹": 167, "highest_vibration_at_Γ_without_the_longitudinal_shift_in_cm⁻¹": 167, "highest_vibration_at_Γ_with_the_longitudinal_shift_in_cm⁻¹": 202}, "notes_on_the_results": {"notes": ["Electronic permittivity ε∞, with the ions held: 4.53. Well below the gap and above the vibrations, the mean gives a refractive index of 2.127. In r²SCAN, whose gaps are usually too narrow, the least direct gap is only 0.95 eV, so the index and the figures that follow from it may be too large. In our tests r²SCAN's ε∞ was 7% above measurement in GaAs, but 29% in Cu₂O, whose band edge has d states.", "Born charges in e, as means over directions: Cu +1.01, Cl −1.01.", "Static permittivity, with the ions free and the cell held: 6.62. The ions' part comes from the vibration at 167 cm⁻¹, whose kinetic energy is 64% Cl and 36% Cu.", "Optical vibrations at Γ, without the longitudinal shift, in cm⁻¹: 167* (×3). Those marked * are infrared-active. With the field that a long polar wave brings, the highest frequency in any direction is 202 cm⁻¹."], "on_the_method": {"caveats": ["In r²SCAN, whose gaps are usually too narrow, the least direct gap is only 0.95 eV, so the index and the figures that follow from it may be too large."]}}, "run_times": {"this_calculation": ["Our DFT code, r²SCAN+rVV10 finite-difference Γ-point phonons with their ground state (2 atoms, 8×8×8 k-mesh): 14 s on 4 vCPUs (Intel Xeon).", "Our DFT code, r²SCAN DFPT permittivity and Born charges with their ground state (2 atoms, 8×8×8 k-mesh, 8×8×8 k-mesh for the field's response in a reduced basis): 21 s on 4 vCPUs (Intel Xeon).", "Together these used 2.3 vCPU-minutes."]}}